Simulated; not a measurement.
{"material": "amorphous Al₀.₅B₀.₅O₀.₆N₀.₆ on Si", "family": "amorphous insulators on silicon, germanium and other cubic channels", "design": {"channel": "Si", "host": "B", "guest": "Al", "share": 0.5, "nitrogen": 0.5}, "what": "one cell of amorphous Al₀.₅B₀.₅O₀.₆N₀.₆", "formula": "Al32B32N38O39", "method": "Quenched from the melt with the learned potential PET-MAD, which also gave the vibrations, and relaxed with its cell in r²SCAN (our DFT code). The gap with vibrations is from one snapshot, so its difference from the gap at rest is noisy. A gap is at Γ. It passes over one filled level for every 20 anions, and up to as many empty ones that are spread over fewer than ten atoms. The optical permittivity is from r²SCAN in VASP.", "check_against_measurements": {"summary": "This method failed its check, against internal photoemission from one group on 12 channels and photoemission from seven groups on silicon. Between channels, a change in the insulator's conduction edge over the channel's valence edge was 0.68 eV off (root mean square), where 0.5 was allowed and predicting no change gives 0.70. A change of insulator was 0.69 eV off for electrons, against 0.64, and 0.87 for holes, against 0.92. Without silica, both were about twice as far off as predicting no change. Against internal photoemission, the conduction edges of insulators other than silica lay 0.5 eV too low on silicon, on average, and 0.5 eV too high on germanium. Barriers for holes were 0.7 eV too high on average, and Al₂O₃'s and HfO₂'s on silicon 0.9 to 2.3 eV too high. Nine of the alloy channels weren't compared, SiGe among them. The channel's gap, which the barrier for electrons subtracts, is unchecked, as are the density, the permittivity and the bonds.", "properties": {}}, "caveats": ["By our own rule, a cell is partly crystallised if its cations' strongest Bragg peak is over half a perfect crystal's. Glassy ones have 0.15 to 0.4 of it, and some lie between.", "The hybrid's gaps of these glasses can miss those of real films by about 2 eV either way. Silica's is 9.9 eV against a measured 8.9 (Afanas'ev and Stesmans, 2000)."], "quench_ps": 13.8, "partly_crystallised": false, "density_g_cm3": 2.298, "optical_permittivity_zz": 2.815, "gap_ev": {"r2scan": 3.954, "hse06": 4.856, "dielectric_dependent_pbe0": 6.499, "dielectric_dependent_pbe0_with_vibrations": 6.303}, "cations": {"Al": {"anions_around": 4.219, "median_bond_angstrom": 1.847}, "B": {"anions_around": 2.906, "median_bond_angstrom": 1.42}}, "largest_force_left_ev_angstrom": 0.018, "structure_from_learned_potential": {"lattice_angstrom": [[12.052, 0.0, 0.0], [0.0, 12.052, 0.0], [0.0, 0.0, 12.052]], "sites_fractional": [["O", 0.2114, 0.4225, 0.0841], ["B", 0.5047, 0.0175, 0.0582], ["B", 0.6583, 0.8475, 0.5528], ["Al", 0.8859, 0.6098, 0.641], ["B", 0.2171, 0.9223, 0.5734], ["B", 0.3726, 0.9981, 0.874], ["Al", 0.6885, 0.0411, 0.6253], ["Al", 0.8919, 0.6599, 0.3053], ["O", 0.1032, 0.3944, 0.2961], ["O", 0.1455, 0.5948, 0.5809], ["N", 0.342, 0.1033, 0.8294], ["N", 0.4508, 0.9739, 0.9596], ["O", 0.1964, 0.1435, 0.6164], ["N", 0.7918, 0.451, 0.0576], ["B", 0.273, 0.7699, 0.3663], ["B", 0.2593, 0.3981, 0.5463], ["B", 0.5485, 0.1681, 0.5628], ["B", 0.9632, 0.2546, 0.3914], ["O", 0.5737, 0.5049, 0.2144], ["O", 0.086, 0.9526, 0.2536], ["Al", 0.8309, 0.4153, 0.5364], ["Al", 0.8241, 0.9336, 0.3846], ["N", 0.3017, 0.4685, 0.6285], ["O", 0.7591, 0.7702, 0.8168], ["Al", 0.921, 0.0646, 0.7611], ["Al", 0.4597, 0.95, 0.4977], ["N", 0.5658, 0.734, 0.903], ["O", 0.9047, 0.3116, 0.4623], ["O", 0.7894, 0.0458, 0.5138], ["Al", 0.0568, 0.8815, 0.3833], ["B", 0.7094, 0.5234, 0.0156], ["Al", 0.7269, 0.2528, 0.7229], ["O", 0.7621, 0.5442, 0.5999], ["O", 0.3264, 0.9045, 0.8218], ["O", 0.605, 0.3212, 0.7678], ["N", 0.9517, 0.018, 0.4119], ["B", 0.0628, 0.9892, 0.9322], ["O", 0.665, 0.2106, 0.587], ["N", 0.482, 0.105, 0.1311], ["O", 0.9628, 0.1009, 0.6034], ["N", 0.6921, 0.4165, 0.4458], ["Al", 0.8378, 0.7128, 0.0579], ["O", 0.9943, 0.3445, 0.839], ["N", 0.0468, 0.107, 0.144], ["B", 0.2639, 0.5162, 0.1183], ["B", 0.0607, 0.893, 0.7442], ["O", 0.1395, 0.4062, 0.5283], ["O", 0.1053, 0.2874, 0.9886], ["Al", 0.4906, 0.1118, 0.2838], ["Al", 0.4671, 0.841, 0.2645], ["N", 0.3814, 0.7597, 0.3585], ["B", 0.7989, 0.3327, 0.0245], ["B", 0.0119, 0.461, 0.2851], ["Al", 0.6965, 0.8921, 0.1791], ["N", 0.1636, 0.7662, 0.3666], ["O", 0.464, 0.9744, 0.3369], ["N", 0.999, 0.083, 0.8984], ["Al", 0.0949, 0.101, 0.5276], ["Al", 0.5047, 0.4843, 0.0937], ["Al", 0.4318, 0.2215, 0.0519], ["O", 0.3695, 0.5511, 0.0693], ["Al", 0.2556, 0.1892, 0.734], ["B", 0.0949, 0.308, 0.8705], ["Al", 0.5889, 0.344, 0.9207], ["O", 0.7516, 0.629, 0.3282], ["Al", 0.6347, 0.2804, 0.444], ["O", 0.3252, 0.9238, 0.5503], ["N", 0.7448, 0.0003, 0.2726], ["O", 0.4229, 0.7874, 0.122], ["Al", 0.4558, 0.7051, 0.4855], ["N", 0.9217, 0.42, 0.2133], ["N", 0.3594, 0.6402, 0.5832], ["Al", 0.1351, 0.6346, 0.2995], ["O", 0.8834, 0.6106, 0.1557], ["N", 0.9212, 0.7964, 0.3781], ["Al", 0.6441, 0.5227, 0.336], ["Al", 0.4948, 0.347, 0.6676], ["O", 0.399, 0.1987, 0.3524], ["B", 0.4166, 0.1932, 0.8294], ["O", 0.2908, 0.2451, 0.0494], ["Al", 0.9921, 0.177, 0.025], ["N", 0.0726, 0.1965, 0.4062], ["N", 0.6941, 0.8948, 0.6553], ["N", 0.6294, 0.176, 0.3335], ["B", 0.1511, 0.8513, 0.9805], ["O", 0.5082, 0.3446, 0.0588], ["N", 0.5131, 0.4921, 0.6399], ["N", 0.9681, 0.4879, 0.5958], ["O", 0.8114, 0.8335, 0.1224], ["Al", 0.0184, 0.0981, 0.2913], ["B", 0.6949, 0.0931, 0.3033], ["Al", 0.9342, 0.4254, 0.7391], ["O", 0.6087, 0.802, 0.261], ["N", 0.1214, 0.8955, 0.862], ["O", 0.9434, 0.6998, 0.9548], ["O", 0.7775, 0.1136, 0.741], ["B", 0.2581, 0.5804, 0.5974], ["Al", 0.1614, 0.3183, 0.4006], ["N", 0.0957, 0.9391, 0.0389], ["N", 0.0087, 0.5681, 0.3344], ["B", 0.901, 0.0591, 0.5137], ["B", 0.9056, 0.3028, 0.1904], ["B", 0.4073, 0.5334, 0.6198], ["B", 0.859, 0.7789, 0.4864], ["N", 0.907, 0.568, 0.7905], ["N", 0.2231, 0.6035, 0.185], ["O", 0.3933, 0.2663, 0.7404], ["B", 0.6153, 0.6306, 0.9538], ["B", 0.2211, 0.8984, 0.7866], ["B", 0.2084, 0.3167, 0.0429], ["O", 0.826, 0.3461, 0.6781], ["O", 0.4908, 0.2187, 0.9104], ["N", 0.1678, 0.8916, 0.6813], ["B", 0.0801, 0.5002, 0.5665], ["O", 0.1382, 0.9585, 0.4935], ["B", 0.926, 0.6339, 0.874], ["N", 0.8755, 0.262, 0.0825], ["B", 0.0796, 0.9954, 0.1438], ["B", 0.8667, 0.4959, 0.1413], ["N", 0.7144, 0.6415, 0.0141], ["Al", 0.4995, 0.8376, 0.0013], ["Al", 0.6525, 0.7335, 0.3865], ["O", 0.1798, 0.2884, 0.8043], ["N", 0.539, 0.0569, 0.5736], ["N", 0.9484, 0.9177, 0.7359], ["B", 0.6595, 0.7644, 0.8469], ["N", 0.8933, 0.7457, 0.5925], ["N", 0.4914, 0.2669, 0.5232], ["Al", 0.3058, 0.6989, 0.1019], ["O", 0.7281, 0.2994, 0.9415], ["Al", 0.828, 0.8377, 0.6954], ["N", 0.5485, 0.8258, 0.5071], ["Al", 0.6273, 0.526, 0.548], ["N", 0.5695, 0.614, 0.4376], ["N", 0.746, 0.8233, 0.4668], ["N", 0.2989, 0.3275, 0.462], ["O", 0.9219, 0.2296, 0.282], ["O", 0.5865, 0.9301, 0.0867], ["N", 0.5951, 0.5079, 0.9617], ["O", 0.2216, 0.7707, 0.0071], ["B", 0.3951, 0.2625, 0.4446]]}, "structure_after_r2scan": {"lattice_angstrom": [[12.041, 0.105, -0.013], [0.105, 12.306, -0.007], [-0.013, -0.007, 11.539]], "sites_fractional": [["O", 0.2196, 0.4309, 0.0738], ["B", 0.5154, 0.0178, 0.052], ["B", 0.6478, 0.8305, 0.5799], ["Al", 0.879, 0.6001, 0.6529], ["B", 0.2162, 0.9284, 0.5654], ["B", 0.379, 0.0026, 0.8686], ["Al", 0.685, 0.0237, 0.6591], ["Al", 0.889, 0.6641, 0.2946], ["O", 0.0996, 0.3955, 0.2905], ["O", 0.1336, 0.5892, 0.5647], ["N", 0.3408, 0.107, 0.8324], ["N", 0.4655, 0.9765, 0.9478], ["O", 0.1819, 0.1362, 0.6245], ["N", 0.7884, 0.4514, 0.0408], ["B", 0.2724, 0.7748, 0.3616], ["B", 0.2511, 0.392, 0.547], ["B", 0.5597, 0.1622, 0.5681], ["B", 0.9532, 0.2571, 0.391], ["O", 0.5758, 0.5157, 0.2064], ["O", 0.0715, 0.9533, 0.2602], ["Al", 0.8205, 0.4137, 0.5404], ["Al", 0.8171, 0.929, 0.4057], ["N", 0.29, 0.4689, 0.6252], ["O", 0.7811, 0.801, 0.8608], ["Al", 0.9225, 0.0678, 0.7659], ["Al", 0.4636, 0.9512, 0.5079], ["N", 0.5806, 0.7491, 0.8743], ["O", 0.892, 0.3097, 0.4653], ["O", 0.7862, 0.0154, 0.5459], ["Al", 0.0532, 0.8755, 0.3872], ["B", 0.7087, 0.5268, 0.9936], ["Al", 0.7264, 0.2514, 0.7414], ["O", 0.7526, 0.542, 0.6121], ["O", 0.3328, 0.9113, 0.8142], ["O", 0.5979, 0.3223, 0.7573], ["N", 0.9365, 0.0269, 0.4209], ["B", 0.0711, 0.9928, 0.9322], ["O", 0.6705, 0.2071, 0.5865], ["N", 0.4931, 0.1056, 0.1264], ["O", 0.9499, 0.1139, 0.6135], ["N", 0.6842, 0.4177, 0.4467], ["Al", 0.8366, 0.7197, 0.032], ["O", 0.9948, 0.3262, 0.8394], ["N", 0.0445, 0.1074, 0.1474], ["B", 0.2713, 0.5221, 0.1105], ["B", 0.0682, 0.8959, 0.7395], ["O", 0.1318, 0.4002, 0.5258], ["O", 0.1125, 0.2886, 0.9967], ["Al", 0.4955, 0.1069, 0.2844], ["Al", 0.4736, 0.8434, 0.2596], ["N", 0.3816, 0.7675, 0.354], ["B", 0.8004, 0.3366, 0.0072], ["B", 0.0092, 0.4644, 0.2761], ["Al", 0.7021, 0.8869, 0.1817], ["N", 0.1626, 0.7663, 0.3642], ["O", 0.4753, 0.9721, 0.3417], ["N", 0.0086, 0.0862, 0.8977], ["Al", 0.0808, 0.1018, 0.5295], ["Al", 0.5095, 0.4935, 0.0793], ["Al", 0.4418, 0.2274, 0.0545], ["O", 0.3738, 0.5583, 0.0553], ["Al", 0.2522, 0.1904, 0.7349], ["B", 0.0999, 0.3062, 0.8744], ["Al", 0.5864, 0.3525, 0.91], ["O", 0.7547, 0.6282, 0.336], ["Al", 0.6371, 0.2795, 0.4451], ["O", 0.3229, 0.9385, 0.5396], ["N", 0.7438, 0.9927, 0.2819], ["O", 0.4329, 0.7881, 0.1115], ["Al", 0.4496, 0.706, 0.4886], ["N", 0.9154, 0.4239, 0.2069], ["N", 0.3468, 0.6362, 0.5769], ["Al", 0.137, 0.6348, 0.2971], ["O", 0.8747, 0.6108, 0.1419], ["N", 0.915, 0.7971, 0.3927], ["Al", 0.6441, 0.5264, 0.3346], ["Al", 0.4868, 0.3431, 0.659], ["O", 0.3955, 0.1911, 0.3467], ["B", 0.4159, 0.1938, 0.8276], ["O", 0.2999, 0.2526, 0.0645], ["Al", 0.9959, 0.181, 0.024], ["N", 0.0619, 0.199, 0.407], ["N", 0.6857, 0.8682, 0.6994], ["N", 0.6336, 0.1729, 0.3339], ["B", 0.1553, 0.8545, 0.9824], ["O", 0.5138, 0.3527, 0.0533], ["N", 0.4995, 0.4862, 0.6356], ["N", 0.9596, 0.4831, 0.5932], ["O", 0.8174, 0.8215, 0.1302], ["Al", 0.0051, 0.0976, 0.2962], ["B", 0.6981, 0.0887, 0.3064], ["Al", 0.9347, 0.4131, 0.7413], ["O", 0.6142, 0.8006, 0.2673], ["N", 0.128, 0.8999, 0.8597], ["O", 0.9648, 0.698, 0.9512], ["O", 0.7709, 0.1068, 0.7603], ["B", 0.2459, 0.577, 0.588], ["Al", 0.1559, 0.3125, 0.3954], ["N", 0.1002, 0.9416, 0.0425], ["N", 0.0084, 0.5725, 0.3224], ["B", 0.8896, 0.0587, 0.5288], ["B", 0.9001, 0.3087, 0.1838], ["B", 0.395, 0.5304, 0.6154], ["B", 0.8561, 0.7726, 0.5055], ["N", 0.9145, 0.5504, 0.8034], ["N", 0.2334, 0.6056, 0.1848], ["O", 0.3882, 0.2634, 0.734], ["B", 0.6236, 0.6454, 0.9237], ["B", 0.228, 0.8998, 0.7811], ["B", 0.217, 0.3225, 0.0479], ["O", 0.8211, 0.3424, 0.6843], ["O", 0.4944, 0.2205, 0.9067], ["N", 0.173, 0.8856, 0.6733], ["B", 0.0705, 0.4949, 0.5584], ["O", 0.1306, 0.9636, 0.4889], ["B", 0.9465, 0.6215, 0.8794], ["N", 0.875, 0.267, 0.0704], ["B", 0.0758, 0.9976, 0.1483], ["B", 0.8608, 0.4987, 0.1292], ["N", 0.7224, 0.6398, 0.987], ["Al", 0.5111, 0.8389, 0.9844], ["Al", 0.6556, 0.7287, 0.3943], ["O", 0.1874, 0.2977, 0.8063], ["N", 0.5459, 0.0531, 0.5917], ["N", 0.9569, 0.9264, 0.7276], ["B", 0.6736, 0.8067, 0.8165], ["N", 0.8943, 0.7365, 0.6142], ["N", 0.4933, 0.2553, 0.5206], ["Al", 0.3164, 0.6999, 0.0978], ["O", 0.7309, 0.302, 0.9162], ["Al", 0.8454, 0.833, 0.7238], ["N", 0.5393, 0.8211, 0.534], ["Al", 0.619, 0.5247, 0.5535], ["N", 0.5668, 0.6176, 0.4404], ["N", 0.7389, 0.8142, 0.4923], ["N", 0.2938, 0.3154, 0.4657], ["O", 0.9116, 0.2355, 0.2771], ["O", 0.5934, 0.9275, 0.086], ["N", 0.5938, 0.5165, 0.9417], ["O", 0.2251, 0.7738, 0.0084], ["B", 0.3925, 0.2523, 0.4439]]}, "run_times": ["r²SCAN and HSE06 on the channel's crystal in our DFT code (8 atoms): 26 s on 16 vCPUs (Intel Xeon).", "melt, quench and vibrations of the glass with PET-MAD, 6 runs (141 atoms): 1,379 to 2,141 s each on 4 vCPUs (Intel Xeon).", "r²SCAN relaxation of the glass in our DFT code, 6 runs (141 atoms): 123 to 477 s each on 16 vCPUs (AMD EPYC, Intel Xeon).", "levels of the glass in our DFT code, once with HSE06 and twice with dielectric-dependent PBE0, 6 runs (141 atoms): 166 to 374 s each on 16 vCPUs (AMD EPYC, Intel Xeon).", "melt and quench of the insulator on the channel with PET-MAD, 10 runs (259 atoms): 639 to 1,161 s each on 16 vCPUs (AMD EPYC, Intel Xeon).", "r²SCAN relaxation of the stack in our DFT code, 10 runs (259 atoms): 107 to 294 s each on 16 vCPUs (AMD EPYC, Intel Xeon)."]}